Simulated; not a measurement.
{"formula": "Ag3Au3Ga2", "space_group": "Cmcm", "property": "orbital make-up of the electronic states", "method": {"name": "r²SCAN, with Löwdin's projections of the states", "program": "our DFT code", "known_error": "In our tests on 61 crystals, our DFT code and VASP agreed within 0.05 eV on a centre and 1 point on a share nine times in ten, but another choice of orbitals often changes a share by 10 to 60% of itself, and typically moves a centre by 0.1 eV, or by 0.3 for an early metal's d and 0.7 for a metal's p."}, "notes": ["Our DFT code projects the states on free atoms' orbitals, made orthogonal by Löwdin's method, and our own script averages over energy, so counts and shares are approximate.", "A shell's centre is the mean energy of the middle 80% of its filled states, over all its element's atoms, and its marks are the means around their 10% and 90% points. Its count includes its share of the bonds, so a formally empty shell has one too.", "Energies are from the Fermi level, and states are counted down to −12 eV, or −17 for Ga 4s and Ga 4p. A shell may have gaps between its marks, so its centre is a mean and needn't be a level. Weight in a distant band can pull a mark far out, and the centre too.", "Densities of states are of both spins, and are converged to about 5%, except beside narrow peaks and in dips. Those at the Fermi level are averaged over about 0.1 eV, so beside a steep edge they take in its tail.", "The rest of the states lies in shells that aren't named, such as most elements' outer s, or in no orbital, as between the atoms. Most metals' empty p shells aren't projected on, so their neighbours' counts and shares take in part of that weight.", "These states are calculated without spin–orbit coupling, which would split Au 5d."], "structure": {"cell": {"a": 4.347, "b": 9.656, "c": 13.584}, "sites": [["Ag", "4c", 0, 0.2183, 0.25], ["Ag", "8f", 0, 0.4358, 0.1011], ["Au", "4c", 0, 0.9257, 0.25], ["Au", "8f", 0, 0.1186, 0.0583], ["Ga", "8f", 0, 0.2583, 0.6121]], "relaxed_in": "r²SCAN", "starting_structure": "a calculated one from the Alexandria database"}, "values": {"filled_shells": {"Ag 4d": {"electrons_per_atom": 9.8, "centre_eV": -4.77, "lower_mark_eV": -6.2, "upper_mark_eV": -3.4}, "Au 5d": {"electrons_per_atom": 9.7, "centre_eV": -4.9, "lower_mark_eV": -6.4, "upper_mark_eV": -3.3}, "Ga 4s": {"electrons_per_atom": 1.4, "centre_eV": -6.63, "lower_mark_eV": -9.3, "upper_mark_eV": -1.2}, "Ga 4p": {"electrons_per_atom": 2.5, "centre_eV": -3.8, "lower_mark_eV": -7.1, "upper_mark_eV": -0.5}}, "states_at_the_fermi_level_per_eV_per_atom": 0.27, "mean_states_per_eV_per_atom_in_ranges_from_the_fermi_level": {"−1.5 to 0 eV": 0.3, "−0.3 to 0 eV": 0.29, "0 to 0.3 eV": 0.28, "0 to 1.5 eV": 0.26}, "shares_at_the_fermi_level_percent": {"Ga 4p": 42, "Au 5d": 11, "Ga 4s": 9, "Ag 4d": 7, "the rest": 31}, "states_at_the_fermi_level_per_eV_per_atom_of_its_element": {"Ag 4d": 0.054, "Au 5d": 0.081, "Ga 4s": 0.098, "Ga 4p": 0.45}}, "ground_state": {"method": "r²SCAN", "program": "our DFT code", "energy_above_hull_meV_per_atom": 60, "magnetic_order": "none"}, "notes_on_the_results": {"notes": ["Within 1.5 eV of the Fermi level the density of states, per eV and atom and averaged over about 0.1 eV, is highest (0.35) at −0.90 eV. Within 1.5 eV of the Fermi level it is lowest (0.23) at +1.05 eV."]}, "run_times": {"this_property": ["Our DFT code, r²SCAN single point with density of states (16 atoms, 243 k-points, 1,445-point k-mesh for the density of states): 40 s on 16 vCPUs (AMD EPYC)."]}}